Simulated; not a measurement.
{"material": "TiAl(101) on C(111) (diamond structure)", "family": "metal films on ceramics with which they would react", "design": {"metal": "TiAl(101)", "substrate": "diamond(111)"}, "interface": "TiAl(101) on C(111) (diamond structure)", "metal_structure": "L1₀", "model": "A clean film on a clean face, at 0 K. It is strained to a common cell with at least six of its atoms to a layer, and never to a smaller one or a multiple of that, even where the two lattices match, so it usually meets the face at many different sites. The work of adhesion is the work to part them, or twice the metal's surface energy if that is less. The contact angle follows from it by the Young–Dupré equation.", "method": "r²SCAN+rVV10 with PAW at 450 eV, in the DFT code. The learned potential PET-MAD searched for the face's reconstruction and the film's placing, and DFT relaxed the lowest that it found, with the ceramic's lower half held and the film's outer layers rigid. There is no dipole correction. The ceramic's surface energy is for a slab 32 Å thick, with four times the layers of the one under the film and all its atoms free, by r²SCAN+rVV10, with its own PAW datasets and a smooth cutoff centred on 450 eV, with a dipole correction and 0.05 eV of smearing. A slab half as thick gives the same within 1%. Each material's crystal, the ceramic's surface energy, the metal's and an insulator's band edges were calculated once beforehand, and aren't among this design's timed runs. The crystals and edges are from the DFT code, and a surface energy whose method isn't given above is from the DFT code.", "check_against_measurements": {"summary": "This method failed its check. On 45 pairs that would react, changes in the work of adhesion were 1.3 J/m² from those of liquid drops, mostly read at second hand, where 0.45 was allowed and predicting none gives 0.94. Under half of the large changes had the right sign. The drops' works were divided by 0.78, for temperature. A real drop lies on the products of its reaction, while this film lies on the unreacted crystal. The angle was not scored, and the height and any barrier are unchecked.", "properties": {}}, "known_limit": "The work to part is the strained film's, while the metal's surface energy is the unstrained one. The contact angle, the cap on the work of adhesion and any interface energy therefore mix the two, and may be biased where the strain changes the film's area by over 5%, as it does in this cell. The size of that bias wasn't calculated.", "warnings": ["The film is perfectly ordered, and none of its elements is let gather at a face. Its contact angle is only formal."], "caution": "Some of these results are doubtful; see the notes after them.", "work_of_adhesion_J_per_m2": 2.18, "work_to_part_J_per_m2": 2.18, "work_to_part_before_sides_relax_J_per_m2": 3.63, "work_to_part_by_PET_MAD_J_per_m2": 1.68, "given_back_as_sides_relax_J_per_m2": {"film": 0.28, "ceramic": 1.17}, "contact_angle_degrees": 86, "metal_surface_energy_J_per_m2": 2.05, "ceramic_surface_energy_mean_of_both_faces_J_per_m2": 4.15, "first_layer_above_highest_ceramic_atom_angstrom": 1.85, "first_layer_to_nearest_ceramic_atom": {"Al–C": {"least_angstrom": 2.06, "mean_angstrom": 2.27, "film_atoms": 3, "film_atoms_near_the_least": 2, "near_means_within_angstrom": 0.35}, "Ti–C": {"least_angstrom": 2.04, "mean_angstrom": 2.23, "film_atoms": 3, "film_atoms_near_the_least": 2, "near_means_within_angstrom": 0.35}}, "in_the_top_angstrom_of_a_cell_of_the_bare_face": "4 C", "area_angstrom2": 43.9, "film_principal_strains": [0.0353, 0.0201], "angle_as_laid_between_film_shortest_in_plane_bond_and_face_shortest_repeat_degrees": 30.0, "k_mesh": [5, 3, 1], "electron_barrier_with_HSE06_edges_eV": 4.01, "ceramic_HSE06_gap_on_its_mesh_eV": 5.34, "barrier_range_over_the_middle_atoms_eV": 0.32, "barrier_definition": "The bulk's HSE06 conduction edge, lined up on the electrostatic potential at the slab's middle atoms, less the slab's r²SCAN+rVV10 Fermi level. The range is the span of those atoms' line-ups. That span is between single sites of a thin, relaxed slab, and isn't the mean's error. In 173 test designs the innermost atoms alone moved the mean by at most about 0.25 eV.", "bulk_HSE06_and_r2SCAN_edges_seconds_on_16_CPUs": 7, "crystals": ["TiAl is indexed in P4/mmm, with a = 2.806 Å, c = 4.057 Å, as DFT relaxed it. It started from the Materials Project's entry mp-1953, which PET-MAD relaxed first."], "structure_relaxed_by_PET_MAD": {"cell_angstrom": [[5.032, 0.0, 0.0], [-0.0, 8.715, 0.0], [0.0, 0.0, 27.055]], "elements": ["C", "C", "C", "C", "C", "C", "C", "C", "C", "C", "C", "C", "C", "C", "C", "C", "C", "C", "C", "C", "C", "C", "C", "C", "C", "C", "C", "C", "C", "C", "C", "C", "C", "C", "C", "C", "C", "C", "C", "C", "C", "C", "C", "C", "C", "C", "C", "C", "C", "C", "C", "C", "C", "C", "C", "C", "C", "C", "C", "C", "C", "C", "C", "C", "Ti", "Ti", "Ti", "Al", "Al", "Al", "Ti", "Ti", "Ti", "Al", "Al", "Al", "Ti", "Ti", "Ti", "Al", "Al", "Al", "Ti", "Ti", "Ti", "Al", "Al", "Al"], "positions_angstrom": [[3.088, 1.123, 5.502], [4.346, 3.302, 5.502], [0.572, 5.48, 5.502], [1.83, 7.659, 5.502], [0.668, 1.068, 6.195], [1.926, 3.247, 6.195], [3.184, 5.425, 6.195], [4.442, 7.604, 6.195], [1.863, 0.378, 5.5], [3.121, 2.557, 5.5], [4.379, 4.736, 5.5], [0.605, 6.915, 5.5], [4.274, 0.439, 6.2], [0.5, 2.618, 6.2], [1.758, 4.796, 6.2], [3.016, 6.975, 6.2], [1.195, 0.762, 7.734], [2.453, 2.941, 7.734], [3.711, 5.12, 7.734], [4.969, 7.299, 7.734], [3.811, 0.705, 7.754], [0.037, 2.884, 7.754], [1.295, 5.063, 7.754], [2.553, 7.242, 7.754], [0.0, 0.0, 8.259], [1.258, 2.179, 8.259], [2.516, 4.358, 8.259], [3.774, 6.537, 8.259], [2.516, 0.0, 8.259], [3.774, 2.179, 8.259], [-0.0, 4.358, 8.259], [1.258, 6.537, 8.259], [-0.006, 0.001, 9.911], [1.253, 2.182, 9.912], [2.517, 4.36, 9.906], [3.768, 6.54, 9.918], [2.505, 0.005, 9.748], [3.766, 2.179, 9.736], [-0.002, 4.366, 9.734], [1.249, 6.542, 9.745], [2.559, 1.427, 10.324], [3.837, 3.597, 10.296], [0.046, 5.784, 10.323], [1.302, 7.962, 10.324], [4.982, 1.476, 10.341], [1.213, 3.665, 10.338], [2.466, 5.84, 10.35], [3.722, 8.019, 10.354], [1.971, 1.809, 12.812], [3.207, 3.955, 12.615], [4.458, 6.124, 12.779], [0.672, 8.325, 12.818], [4.517, 1.755, 11.818], [0.734, 3.939, 11.83], [1.987, 6.115, 11.846], [3.24, 8.286, 11.844], [0.548, 1.134, 12.807], [1.887, 3.309, 12.705], [3.118, 5.436, 12.76], [4.33, 7.641, 12.828], [3.066, 1.136, 11.847], [4.324, 3.315, 11.782], [0.541, 5.5, 11.84], [1.783, 7.683, 11.836], [8.613, 6.48, 14.747], [8.72, 9.348, 14.529], [8.126, 12.394, 14.631], [5.914, 5.154, 14.739], [6.198, 7.924, 14.822], [5.997, 10.739, 14.738], [5.2, 6.523, 17.0], [5.173, 9.39, 16.955], [5.154, 12.316, 16.85], [7.678, 5.057, 16.989], [7.742, 7.997, 16.969], [7.694, 10.826, 16.927], [6.808, 6.508, 19.247], [6.808, 9.413, 19.247], [6.808, 12.318, 19.247], [9.324, 5.055, 19.247], [9.324, 7.96, 19.247], [9.324, 10.865, 19.247], [8.436, 6.508, 21.555], [8.436, 9.413, 21.555], [8.436, 12.318, 21.555], [5.92, 5.055, 21.555], [5.92, 7.96, 21.555], [5.92, 10.865, 21.555]]}, "structure_relaxed_by_DFT": {"cell_angstrom": [[5.032, 0.0, 0.0], [-0.0, 8.715, 0.0], [0.0, 0.0, 27.055]], "elements": ["C", "C", "C", "C", "C", "C", "C", "C", "C", "C", "C", "C", "C", "C", "C", "C", "C", "C", "C", "C", "C", "C", "C", "C", "C", "C", "C", "C", "C", "C", "C", "C", "C", "C", "C", "C", "C", "C", "C", "C", "C", "C", "C", "C", "C", "C", "C", "C", "C", "C", "C", "C", "C", "C", "C", "C", "C", "C", "C", "C", "C", "C", "C", "C", "Ti", "Ti", "Ti", "Al", "Al", "Al", "Ti", "Ti", "Ti", "Al", "Al", "Al", "Ti", "Ti", "Ti", "Al", "Al", "Al", "Ti", "Ti", "Ti", "Al", "Al", "Al"], "positions_angstrom": [[3.088, 1.123, 5.502], [4.346, 3.302, 5.502], [0.572, 5.48, 5.502], [1.83, 7.659, 5.502], [0.668, 1.068, 6.195], [1.926, 3.247, 6.195], [3.184, 5.425, 6.195], [4.442, 7.604, 6.195], [1.863, 0.378, 5.5], [3.121, 2.557, 5.5], [4.379, 4.736, 5.5], [0.605, 6.915, 5.5], [4.274, 0.439, 6.2], [0.5, 2.618, 6.2], [1.758, 4.796, 6.2], [3.016, 6.975, 6.2], [1.195, 0.762, 7.734], [2.453, 2.941, 7.734], [3.711, 5.12, 7.734], [4.969, 7.299, 7.734], [3.811, 0.705, 7.754], [0.037, 2.884, 7.754], [1.295, 5.063, 7.754], [2.553, 7.242, 7.754], [0.0, 0.0, 8.259], [1.258, 2.179, 8.259], [2.516, 4.358, 8.259], [3.774, 6.537, 8.259], [2.516, 0.0, 8.259], [3.774, 2.179, 8.259], [0.0, 4.358, 8.259], [1.258, 6.537, 8.259], [0.0, -0.0, 9.908], [1.257, 2.182, 9.906], [2.522, 4.36, 9.904], [3.773, 6.54, 9.913], [2.508, 0.006, 9.745], [3.768, 2.181, 9.734], [-0.001, 4.366, 9.731], [1.251, 6.543, 9.738], [2.562, 1.428, 10.322], [3.839, 3.6, 10.297], [0.051, 5.785, 10.318], [1.306, 7.962, 10.321], [4.986, 1.476, 10.339], [1.217, 3.664, 10.338], [2.469, 5.841, 10.347], [3.729, 8.019, 10.353], [1.967, 1.821, 12.8], [3.222, 3.954, 12.623], [4.461, 6.127, 12.761], [0.715, 8.31, 12.812], [4.536, 1.752, 11.82], [0.746, 3.937, 11.826], [1.999, 6.113, 11.842], [3.251, 8.284, 11.852], [0.56, 1.136, 12.811], [1.897, 3.313, 12.695], [3.13, 5.437, 12.724], [4.346, 7.636, 12.827], [3.07, 1.141, 11.847], [4.341, 3.312, 11.794], [0.549, 5.499, 11.828], [1.788, 7.685, 11.83], [8.607, 6.427, 14.73], [8.691, 9.303, 14.49], [8.136, 12.299, 14.631], [5.893, 5.071, 14.689], [6.116, 7.873, 14.793], [5.898, 10.74, 14.714], [5.113, 6.454, 16.965], [5.047, 9.336, 16.92], [5.094, 12.264, 16.824], [7.595, 5.006, 16.958], [7.65, 7.947, 16.916], [7.586, 10.773, 16.902], [6.719, 6.466, 19.199], [6.719, 9.371, 19.199], [6.719, 12.276, 19.199], [9.235, 5.013, 19.199], [9.235, 7.918, 19.199], [9.235, 10.824, 19.199], [8.348, 6.466, 21.506], [8.348, 9.371, 21.506], [8.348, 12.276, 21.506], [5.832, 5.013, 21.506], [5.832, 7.918, 21.506], [5.832, 10.824, 21.506]]}, "notes_on_the_results": {"warnings": ["The ceramic's top, from which the height is taken, is at its highest C, and 0.27 Å above the bare face's. Of the atoms in its outer 1 Å, 7 of 16 C have risen by 0.14 to 0.27 Å. The rest have kept their heights within 0.1 Å.", "The film lies on a thinner slab than the surface energy is for, and wasn't tried on a thicker one.", "By PET-MAD's energies of known phases, these two would react, by 0.38 eV an atom. This is their contact before any new phase has grown."]}, "run_times": ["search of a film's placings with PET-MAD (88 atoms): 45 s on 16 vCPUs (Intel Xeon).", "r²SCAN+rVV10 relaxation of a slab, 5 runs (24 to 88 atoms): 26 to 189 s each on 16 vCPUs (AMD EPYC, Intel Xeon).", "r²SCAN+rVV10 levels of a slab (88 atoms): 23 s on 16 vCPUs (AMD EPYC)."]}